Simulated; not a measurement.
{"formula": "AsTeO5", "space_group": "C2/c", "property": "optical response and colour of a metal", "method": {"name": "r²SCAN", "program": "dft", "known_error": "In our tests on 21 metals, its reflectance near 633 nm missed the measured one by 4 percentage points in the median, but by 19 to 28 in copper, TiN and AuAl₂, and in an earlier test by 38 in VN."}, "notes": ["The spectrum is that of independent particles, without local fields or spin–orbit coupling. The free electrons' damping isn't calculated, but taken as 0.1 eV. The transitions between bands are smeared by 0.1 eV, and their lifetimes, which would smooth peaks and dips, are left out.", "A reflectance is a flat surface's at normal incidence, and the colour is that of its mirror reflection in daylight. They and ε are means over polarisations. The film is free-standing and has that mean ε, and the sunlight is AM1.5G. The sphere is far smaller than the wavelength, and a value for a range is a mean over photon energy. The dip is the lowest clear local minimum from 390 to 750 nm, and its place is only rough."], "caution": "Some of these results are doubtful; see the notes after them.", "structure": {"cell": {"a": 7.009, "b": 8.656, "c": 7.442, "beta": 115.43}, "sites": [["As", "4e", 0, 0.3258, 0.25], ["Te", "4a", 0, 0, 0], ["O", "4e", 0, 0.9299, 0.25], ["O", "8f", 0.1024, 0.2159, 0.1236], ["O", "8f", 0.1892, 0.4384, 0.4198]], "relaxed_in": "r²SCAN", "starting_structure": "a calculated one from the Alexandria database"}, "values": {"unscreened_plasma_energy_of_free_electrons_eV": null, "polarisation_of_plasmon_and_onset": "none, as they are those of the mean ε", "lowest_plasmon_eV": null, "interband_onset_eV": null, "reflectance_percent": {"450 nm": 13, "550 nm": 8, "633 nm": 9, "650 nm": 12}, "permittivity_at_633_nm": {"ε1": 2.8, "ε2": 0.55}, "dip_in_reflectance": {"wavelength_nm": 580, "reflectance_percent": 8}, "interband_ε2": {"0.5 eV": 15, "0.75 eV": 7.8, "1 eV": 2.3, "1.25 eV": 1.1, "1.5 eV": 0.69, "2 eV": 0.52, "3 eV": 0.95, "5 eV": 1.9}, "colour_CIELAB": {"L*": 36, "a*": 6, "b*": -13, "C*": 14}, "sunlight_absorbed_by_an_opaque_piece_percent": 77, "daylight_through_a_10_nm_film_percent": 95, "width_of_hyperbolic_range_eV": 1.06, "absorption_of_a_small_sphere_in_water_um2_per_um3": {"400 to 700 nm": 2.1, "700 to 1350 nm": 15}, "mean_interband_ε2_from_800_to_2500_nm": 4.5}, "ground_state": {"method": "r²SCAN", "program": "dft", "energy_above_hull_meV_per_atom": 85, "magnetic_order": "none"}, "notes_on_the_results": {"notes": ["In this method it is a semimetal, whose few free carriers depend on how the Fermi level is smeared. Their plasma energy comes out about 1.5 eV (2.3 along c, 0.8 along b and 0.6 perpendicular to the bc plane), which is too rough to count as a value, and the plasmon gets none either.", "Up to 8 eV, the mean ε₂ of the transitions between bands has local peaks of 2.9 at 3.4 eV and 2.4 at 5.4 eV. It is already over 1 at 0.3 eV, the lowest energy that is looked at, so no onset is given. But it falls under 1 higher up. Counting only energies below 5 eV, it stays there longest from 1.30 eV, and that stretch ends at 3.01 eV.", "At 633 nm, depending on the polarisation, the reflectance runs from 5 to 13%, a contrast of 8 points.", "Between 0.5 and 5 eV, a small sphere of it in water absorbs with its most prominent peak at 1.45 eV, where its cross-section for each volume is 51 μm² per μm³ and ε is −3.4 + 1.0i for the polarisation that absorbs most. The sphere's plasmon needs ε₁ near −3.5 and a small ε₂.", "From 0.74 eV to 1.80 eV the crystal is hyperbolic: ε₁ is negative for one polarisation and positive for another, and in both larger in size than ε₂. The loss matters least at 1.32 eV, where ε is −5.1 + 1.5i at 3° from c and 3.8 + 0.48i nearly perpendicular to the bc plane. Its lower end is set by the negative ε₁, and just beyond it ε is −22 + 22i along c. Its upper end is set by the negative ε₁, and just beyond it ε is −0.35 + 0.40i at 4° from c.", "The remaining notes are on the crystal's structure and ground state.", "By the formula's charges, its Te has a partly filled s shell, so in the real crystal those ions may split into two valences and open a gap. In our tests BaBiO₃, SrBiO₃ and BiO₂ were metals with one Bi site, but had gaps in lower forms with two."]}, "run_times": {"this_property": ["r²SCAN single point with independent-particle optics (14 atoms, 288 k-points, 63 empty bands): 29 min on 16 vCPUs (AMD EPYC)."]}}